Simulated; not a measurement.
{"formula": "Ga3SiCN3", "space_group": "Pm", "property": "lattice thermal conductivity", "of": {"temperature_K": 300}, "method": {"name": "the phonons' Boltzmann equation with three-phonon, four-phonon and isotope scattering, and wave-like tunnelling between branches, on forces from r²SCAN", "program": "The DFT code, phono3py 4.13 and FourPhonon 1.3, with our own scripts for the force constants", "known_error": "In our test of r²SCAN near 300 K on 44 crystals that are bonded in three dimensions, it lay typically 13% above single crystals' measured values and 50% above polycrystals', and one in ten was off by a factor of 2."}, "notes": ["The conductivity is a mean over directions, for the perfect lattice as it is at 0 K, whether or not that survives to this temperature.", "The force constants were fitted to the forces in 178 randomly displaced supercells, with Born charges found by perturbation theory with r²SCAN.", "The strongest bonds set the cubic forces' share, which says little of a loosely held atom.", "The carriers' medians are weighted by the heat that each mode carries, and that of the free path needn't be the product of the other two. These medians follow whichever modes still carry the heat, so more scattering can raise them.", "Branches are counted from the lowest at each wavevector.", "The phonons' mesh has 1,377 wavevectors, and a listed mode's share of the heat is that of all its equivalent wavevectors together. The modes nearest Γ also stand for the longer waves that the mesh misses, so their shares, and those of the lowest frequencies, depend on the mesh.", "The grains' walls are taken to scatter every phonon. The values by axis within one grain include tunnelling.", "The crystal is taken as perfectly ordered, and any mixing of its elements on one kind of site, as in a solid solution, would usually lower the conductivity, and greatly if their masses differ widely.", "An element's sites are numbered in the order in which the structure lists them.", "Wavevectors q are in the reciprocal axes of the conventional cell.", "The remaining notes are on the crystal's structure and ground state.", "The gap in r²SCAN is typically 20 to 30% too narrow, by our tests."], "structure": {"cell": {"a": 5.141, "b": 3.145, "c": 5.457, "beta": 90.33}, "sites": [["Ga", "1a", 0, 0, 0], ["Ga", "1a", 0.4956, 0, 0.6673], ["Ga", "1b", 0.4999, 0.5, 0.1746], ["Si", "1b", 0.9971, 0.5, 0.5007], ["C", "1a", 0.8829, 0, 0.6503], ["N", "1a", 0.3805, 0, 0.0061], ["N", "1b", 0.3446, 0.5, 0.5006], ["N", "1b", 0.8839, 0.5, 0.1908]], "relaxed_in": "r²SCAN", "starting_structure": "a calculated one from the Open Quantum Materials Database"}, "values": {"conductivity_W_per_m_K": 130, "conductivity_by_axis_W_per_m_K": {"a": 120, "b": 150, "c": 120}, "isotopically_pure_conductivity_W_per_m_K": 140, "conductivity_in_100_nm_grains_W_per_m_K": 30, "conductivity_by_axis_within_one_100_nm_grain_W_per_m_K": {"a": 23, "b": 42, "c": 25}, "frequency_below_which_heat_is_carried_in_100_nm_grains_cm-1": {"50%": 156, "90%": 304}, "percent_of_heat_by_the_lowest_three_branches_in_100_nm_grains": 59, "lattice_thermal_diffusivity_mm2_per_s": 54, "isochoric_heat_capacity_MJ_per_m3_K": 2.47, "heat_carriers": {"median_free_path_nm": 800, "median_speed_km_per_s": 4.6, "median_lifetime_ps": 150, "percent_of_heat_capacity_that_carries_half_the_heat": 0.66}, "frequency_below_which_heat_is_carried_cm-1": {"50%": 81, "90%": 187}, "percent_of_heat_by_frequency_cm-1": {"0 to 50": 17, "50 to 75": 22, "75 to 100": 21, "100 to 125": 13, "125 to 150": 9, "150 to 175": 5, "175 to 200": 4, "200 to 225": 3, "225 to 250": 1, "over 250": 4}, "percent_of_heat_by_branch": {"1": 30, "2": 29, "3": 29, "4": 2, "5": 2, "6": 3, "7 to 24": 6}, "modes_that_carry_the_most_heat": [{"branch": 3, "at": "q = (0, 1/17, 0)", "equivalent_wavevectors": 2, "frequency_cm-1": 53, "speed_km_per_s": 8.2, "lifetime_ps": 560, "percent_of_heat": 3.2}, {"branch": 3, "at": "q = (0, 0, 1/9)", "equivalent_wavevectors": 2, "frequency_cm-1": 57, "speed_km_per_s": 8.2, "lifetime_ps": 470, "percent_of_heat": 3.0}, {"branch": 3, "at": "q = (1/9, 1/17, 0)", "equivalent_wavevectors": 4, "frequency_cm-1": 77, "speed_km_per_s": 7.8, "lifetime_ps": 270, "percent_of_heat": 2.7}, {"branch": 3, "at": "q = (0, 1/17, 1/9)", "equivalent_wavevectors": 4, "frequency_cm-1": 76, "speed_km_per_s": 8.0, "lifetime_ps": 240, "percent_of_heat": 2.4}, {"branch": 1, "at": "q = (1/9, 0, 0)", "equivalent_wavevectors": 2, "frequency_cm-1": 32, "speed_km_per_s": 4.3, "lifetime_ps": 1000, "percent_of_heat": 2.1}, {"branch": 2, "at": "q = (0, 1/17, 0)", "equivalent_wavevectors": 2, "frequency_cm-1": 31, "speed_km_per_s": 4.9, "lifetime_ps": 980, "percent_of_heat": 2.0}, {"branch": 2, "at": "q = (0, 1/17, 1/9)", "equivalent_wavevectors": 4, "frequency_cm-1": 46, "speed_km_per_s": 4.6, "lifetime_ps": 570, "percent_of_heat": 1.9}, {"branch": 1, "at": "q = (1/9, 1/17, 0)", "equivalent_wavevectors": 4, "frequency_cm-1": 45, "speed_km_per_s": 4.6, "lifetime_ps": 520, "percent_of_heat": 1.8}], "heat_capacity_weighted_anharmonic_linewidth_percent_of_frequency": 0.29, "cubic_forces_at_classical_thermal_displacements_percent_of_harmonic": 13, "four_phonon_percent_of_heat_carrying_phonons_scattering": 3, "tunnelling_percent_of_conductivity": 0}, "ground_state": {"method": "r²SCAN", "program": "dft", "energy_above_hull_meV_per_atom": 52, "magnetic_order": "none"}, "notes_on_the_results": {"notes": ["The conductivity would be 3% higher without four-phonon scattering, and 1% lower in the relaxation-time approximation.", "Our own correction for the longest sound waves, which phono3py's mesh samples poorly, gives 15% of the conductivity.", "By the fitted force constants, the lowest optical mode at Γ is 148 cm⁻¹, moving the atoms mostly along b, with 91% of its kinetic energy on Ga (47% on Ga2 and 44% on Ga1); and the lowest mode of the waves that double the cell, at q = (0, 0, 1/2), is 110 cm⁻¹, moving the atoms mostly along b, with 83% of its kinetic energy on Ga (47% on Ga3 and 30% on Ga1) and 13% on N. A mode can be low because its atoms are heavy, so these shares needn't show which atom is held most loosely.", "A separate calculation of its harmonic spectrum, by frozen waves, found no imaginary mode at its own wavevectors."]}, "run_times": {"this_property": ["Drawing of randomly displaced supercells: 2 s on 4 vCPUs (AMD EPYC).", "r²SCAN single point, 180 runs: from 6 s (24 atoms, 2×2×2 k-mesh) to 22 s (40 atoms, 12 k-points) on 4 vCPUs (AMD EPYC), summing to 37 min.", "r²SCAN single point, 2 runs (40 atoms, 3×3×3 k-mesh): 18 s each on 16 vCPUs (AMD EPYC).", "r²SCAN DFPT permittivity and Born charges with their ground state (8 atoms, 90 k-points, further k-points of its own for the field's response): 9 s on 16 vCPUs (AMD EPYC).", "phono3py and FourPhonon, phonon Boltzmann transport with three-phonon scattering and randomly sampled four-phonon processes, after a fit of force constants to given forces (8 atoms, 1,377 three-phonon q-points): 7.3 min on 16 vCPUs (Intel Xeon).", "Together these used 4.6 vCPU-hours."]}}